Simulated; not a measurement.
{"material": "Zr on ZnS(110)", "family": "semiconductors under one contact", "design": {"semiconductor": "ZnS", "face": "(110)", "contact": "Zr"}, "name": "Zr on ZnS(110)", "semiconductor": "ZnS", "semiconductor_face": "(110)", "contact": "Zr", "contact_structure": "hcp", "contact_space_group": "P6_3/mmc", "spin": "none, so any magnetic order is left out", "terminating_element": null, "segregated_element": null, "method": "Periodic cells of alternating semiconductor and contact, each with two interfaces and its own orientation of the contact, which takes the strain. The learned potential PET-MAD chose each cell's endings and arrangement. Our DFT code then relaxed all but the semiconductor's middle in r²SCAN (PAW, 480 eV). A barrier joins r²SCAN's Fermi level to the bulk's HSE06 band edges through the electrostatic potential in that middle, with spin–orbit coupling in the valence edge. It and the interface energy are means of the cell's two interfaces. The interface energy is against the bulk semiconductor and the strained contact, whose strain energy is the learned potential's, at the chemical potentials given, which are in the middle of any range that is left free, and against the pure element for any added atoms. That with no reservoir has each cell at the potentials that favour it least, of those that the two crystals allow. A relaxation has settled once its forces are under 0.12 eV/Å and the next step promises under 0.03 eV, or once they are under 0.35 eV/Å and two steps have gained under 0.03 eV.", "check_against_measurements": {"summary": "The calculated electron barriers were compared with 84 published values, for cleanly laid metals and a few silicides on 16 semiconductors, and their difference between two semiconductors under one contact was 0.42 eV off (root mean square), or 0.38 eV without two partly finished cases. Diamond, SiC, GaN and ZnO were then set aside, as their barriers had been 0.6 to 1.2 eV off in separate checks of changing the contact, and on the other eleven it was 0.30 eV off, against 0.58 eV for predicting none, with barriers that were 0.16 eV too low on average, and nearly 0.4 eV on ZnS, ZnTe and CdTe. The difference between two contacts on one III–V crystal was worse than predicting none, and so was that between two nitrides or other such compounds on Si or Ge. On Ge, counting a later comparison, six of the seven contacts that were calculated under 0.35 eV measure 0.49 to 0.60. The ordered alloys, InAs, GaSb, AlSb, AlP, BP, BAs, BeTe, CdSe, the polar faces of CdS, compound contacts on any of these but Si and Ge, hole barriers, interface energies and the effect of changing the face are unchecked.", "properties": {"electron barrier": {"bar": "missed, with an error in a change of 0.42 eV, against a bar of 0.40 and 1.50 for predicting no change, once two partly finished cases are counted", "least_change_taken_as_resolved": "0.45 eV"}}, "failed": {"a barrier's change between two contacts on one III–V crystal": "an error in a change of 0.22 eV, against a bar of 0.40 and 0.17 for predicting no change", "a barrier's change between two nitrides or other such compounds on Si or Ge": "an error in a change of 0.36 eV, against a bar of 0.40 and 0.26 for predicting no change"}}, "notes": ["every interface is clean and at 0 K; the search lets the outer 3 to 4 Å of each crystal mix, which for a reactive metal can take up most or all of the contact, as that may be only 11 Å thick", "the search is short and can miss the lowest arrangement, and the barriers have no image lowering or band bending", "the k-mesh is shifted to leave out the zone's centre, so states at a band's very edge aren't sampled; a negative barrier means that the Fermi level lies in the band, and its size is rough", "VASP supplied the band edges' small steps from the k-mesh to the true extrema, and the spin–orbit shift"], "caution": "Some of these results are doubtful; see the notes after them.", "electron_barrier_eV": 0.87, "hole_barrier_eV": 2.49, "hse06_band_gap_eV": 3.36, "interface_energy_J_per_m2": -1.47, "interface_energy_with_no_reservoir_J_per_m2": -0.73, "values_are": "means over the cells", "cells_without_a_result": 0, "barrier_standard_error_eV": 0.23, "barrier_standard_error_is": "from the difference between a cell's two interfaces", "chemical_potentials_against_the_elements_eV": {"Zn": -0.98, "S": -0.98, "Zr": 0.0}, "cells": [{"contact_face": "(10-10)", "contact_strains_percent": [4.5, -6.0], "area_angstrom2": 82.1, "formula": "S58Zn51Zr47", "electron_barrier_eV": 0.83, "hole_barrier_eV": 2.52, "interface_energy_J_per_m2": -1.59, "rough_electron_barriers_at_the_semiconductors_upper_and_lower_faces_from_the_field_in_its_middle_eV": [0.68, 0.99], "k_mesh": [6, 2, 1], "largest_force_eV_per_angstrom": 0.115, "relaxation_settled": true, "thickest_mixed_layer_angstrom": 3.9, "contact_atoms": 47, "contact_atoms_over_3.6_angstrom_from_the_semiconductors": 17, "structure_from_the_learned_potential": {"lattice_angstrom": [[0.0, 5.388, 0.0], [-15.24, 0.0, 0.0], [1.517, -0.157, 38.907]], "species": ["Zr", "Zr", "Zr", "Zr", "Zr", "Zn", "Zn", "Zr", "Zr", "Zr", "S", "Zn", "Zr", "Zr", "Zr", "S", "S", "Zn", "S", "Zr", "Zr", "S", "Zr", "S", "S", "S", "Zn", "S", "Zn", "S", "S", "Zn", "Zn", "S", "Zn", "Zn", "Zn", "S", "Zn", "Zn", "S", "S", "S", "S", "S", "S", "S", "Zn", "Zn", "Zn", "Zn", "S", "S", "S", "S", "Zn", "Zn", "Zn", "Zn", "S", "S", "S", "S", "Zn", "Zn", "Zn", "Zn", "S", "S", "S", "S", "Zn", "Zn", "Zn", "Zn", "S", "S", "S", "S", "Zn", "Zn", "Zn", "Zn", "S", "S", "S", "S", "Zn", "Zn", "Zn", "Zn", "S", "S", "S", "S", "Zn", "Zn", "Zn", "Zn", "S", "S", "S", "S", "Zn", "Zn", "Zn", "Zn", "Zn", "Zn", "Zn", "S", "S", "S", "S", "Zn", "S", "S", "Zr", "S", "S", "Zr", "Zr", "Zr", "S", "Zn", "S", "Zr", "Zr", "Zr", "Zr", "Zn", "Zr", "Zr", "Zr", "Zr", "Zr", "Zr", "Zr", "Zr", "Zr", "Zr", "Zr", "Zr", "Zr", "Zr", "Zr", "Zr", "Zr", "Zr", "Zr", "Zr", "Zr", "Zr", "Zr", "Zr", "Zr"], "cartesian_positions_angstrom": [[-13.663, 5.364, -16.785], [-10.465, 4.637, -16.624], [-4.756, 4.669, -17.153], [-7.567, 4.163, -16.281], [-1.662, 4.704, -16.464], [-14.369, 3.002, -15.144], [-1.359, 1.976, -15.6], [-7.722, 1.464, -15.045], [-11.437, 1.64, -14.846], [-4.314, 1.902, -15.288], [-3.707, 4.504, -14.859], [-12.26, 4.253, -14.587], [-14.813, 5.671, -13.952], [-9.413, 4.244, -13.526], [-5.87, 4.205, -13.493], [-9.462, 1.502, -13.189], [-5.917, 1.531, -13.248], [-2.214, 0.872, -13.619], [-12.679, 0.747, -12.761], [-1.934, 3.513, -13.176], [-13.146, 3.085, -12.124], [-15.304, 4.262, -11.627], [-3.968, 1.566, -11.632], [-7.608, 4.167, -11.567], [-10.991, 3.998, -11.264], [-3.94, 4.175, -11.499], [-9.177, 2.54, -11.074], [-13.335, 1.53, -9.704], [-15.265, 5.554, -9.629], [-2.042, 1.377, -9.67], [-5.64, 1.337, -9.564], [-11.459, 5.498, -9.495], [-7.496, 5.328, -9.541], [-9.421, 1.244, -9.3], [-3.812, 5.276, -9.271], [-13.36, 2.732, -7.692], [-1.868, 2.668, -7.7], [-15.258, 4.112, -7.748], [-5.714, 2.619, -7.61], [-9.53, 2.755, -7.53], [-11.452, 4.085, -7.623], [-7.57, 4.013, -7.622], [-3.802, 3.94, -7.5], [-13.357, 1.384, -5.763], [-9.527, 1.341, -5.686], [-5.713, 1.318, -5.697], [-1.877, 1.36, -5.753], [-11.46, 0.024, -5.701], [-7.62, -0.012, -5.714], [-3.78, 0.022, -5.675], [0.009, -0.02, -5.747], [-11.43, 4.041, -3.81], [-7.62, 4.041, -3.81], [-3.81, 4.041, -3.81], [0.0, 4.041, -3.81], [-9.525, 2.694, -3.81], [-5.715, 2.694, -3.81], [-1.905, 2.694, -3.81], [-13.335, 2.694, -3.81], [-9.525, 1.347, -1.905], [-5.715, 1.347, -1.905], [-1.905, 1.347, -1.905], [-13.335, 1.347, -1.905], [-7.62, 0.0, -1.905], [-3.81, 0.0, -1.905], [0.0, 0.0, -1.905], [-11.43, 0.0, -1.905], [-7.62, 4.041, 0.0], [-3.81, 4.041, 0.0], [0.0, 4.041, 0.0], [-11.43, 4.041, 0.0], [-5.715, 2.694, 0.0], [-1.905, 2.694, 0.0], [-13.335, 2.694, 0.0], [-9.525, 2.694, 0.0], [-5.715, 1.347, 1.905], [-1.905, 1.347, 1.905], [-13.335, 1.347, 1.905], [-9.525, 1.347, 1.905], [-3.81, 0.0, 1.905], [0.0, 0.0, 1.905], [-11.43, 0.0, 1.905], [-7.62, 0.0, 1.905], [-3.81, 4.041, 3.81], [0.0, 4.041, 3.81], [-11.43, 4.041, 3.81], [-7.62, 4.041, 3.81], [-1.905, 2.694, 3.81], [-13.335, 2.694, 3.81], [-9.525, 2.694, 3.81], [-5.715, 2.694, 3.81], [-1.877, 1.328, 5.692], [-13.313, 1.366, 5.804], [-9.541, 1.36, 5.763], [-5.75, 1.347, 5.709], [0.035, -0.002, 5.691], [-11.426, -0.023, 5.742], [-7.64, -0.011, 5.724], [-3.827, 0.053, 5.627], [-3.845, 3.948, 7.403], [0.014, 4.055, 7.626], [-11.428, 4.05, 7.753], [-7.608, 4.093, 7.684], [-1.902, 2.715, 7.545], [-9.465, 2.724, 7.66], [-13.34, 2.685, 7.73], [-5.783, 2.658, 7.631], [-3.821, 5.383, 9.084], [-0.199, 5.487, 9.419], [-11.236, 5.553, 9.52], [-2.038, 1.453, 9.467], [-9.364, 1.464, 9.621], [-13.344, 1.323, 9.848], [-5.686, 1.323, 9.543], [-7.553, 5.266, 9.733], [-0.181, 4.213, 11.362], [-10.564, 4.531, 11.669], [-12.954, 3.502, 11.404], [-3.77, 4.22, 11.204], [-7.419, 3.802, 11.63], [-3.877, 1.569, 11.497], [-9.525, 2.175, 12.192], [-14.398, 0.964, 12.575], [-1.855, 1.593, 12.988], [-6.507, 1.491, 12.781], [-11.96, 1.952, 13.194], [-2.124, 4.341, 13.222], [-5.35, 4.278, 13.201], [-11.825, 4.741, 13.917], [-8.561, 4.79, 13.765], [-14.537, 3.828, 13.802], [-4.203, 1.66, 14.67], [-13.297, 1.95, 15.477], [-10.349, 2.171, 15.36], [-1.091, 1.98, 15.349], [-7.5, 2.016, 15.28], [-8.873, 5.088, 16.841], [-11.874, 4.631, 16.849], [0.265, 4.769, 16.327], [-2.963, 4.322, 16.204], [-6.021, 4.609, 16.113], [-8.891, 2.406, 18.292], [-11.905, 1.963, 18.354], [0.273, 2.029, 18.136], [-2.886, 1.669, 17.937], [-5.904, 1.801, 17.823], [-10.259, 5.04, 19.555], [-13.535, 4.744, 19.43], [-1.321, 4.527, 19.129], [-4.328, 4.378, 18.88], [-7.067, 4.602, 19.617], [-10.82, 2.48, 21.158], [-13.783, 2.116, 20.962], [-1.603, 1.812, 20.784], [-4.814, 1.704, 20.841], [-7.875, 1.776, 21.24]]}, "structure_relaxed_in_r2scan": {"lattice_angstrom": [[0.0, 5.388, 0.0], [-15.24, 0.0, 0.0], [1.644, -0.058, 38.877]], "species": ["Zr", "Zr", "Zr", "Zr", "Zr", "Zn", "Zn", "Zr", "Zr", "Zr", "S", "Zn", "Zr", "Zr", "Zr", "S", "S", "Zn", "S", "Zr", "Zr", "S", "Zr", "S", "S", "S", "Zn", "S", "Zn", "S", "S", "Zn", "Zn", "S", "Zn", "Zn", "Zn", "S", "Zn", "Zn", "S", "S", "S", "S", "S", "S", "S", "Zn", "Zn", "Zn", "Zn", "S", "S", "S", "S", "Zn", "Zn", "Zn", "Zn", "S", "S", "S", "S", "Zn", "Zn", "Zn", "Zn", "S", "S", "S", "S", "Zn", "Zn", "Zn", "Zn", "S", "S", "S", "S", "Zn", "Zn", "Zn", "Zn", "S", "S", "S", "S", "Zn", "Zn", "Zn", "Zn", "S", "S", "S", "S", "Zn", "Zn", "Zn", "Zn", "S", "S", "S", "S", "Zn", "Zn", "Zn", "Zn", "Zn", "Zn", "Zn", "S", "S", "S", "S", "Zn", "S", "S", "Zr", "S", "S", "Zr", "Zr", "Zr", "S", "Zn", "S", "Zr", "Zr", "Zr", "Zr", "Zn", "Zr", "Zr", "Zr", "Zr", "Zr", "Zr", "Zr", "Zr", "Zr", "Zr", "Zr", "Zr", "Zr", "Zr", "Zr", "Zr", "Zr", "Zr", "Zr", "Zr", "Zr", "Zr", "Zr", "Zr", "Zr"], "cartesian_positions_angstrom": [[-13.707, 5.26, -16.883], [-10.53, 4.906, -16.642], [-4.772, 4.658, -17.181], [-7.533, 4.258, -16.288], [-1.658, 4.655, -16.446], [-14.419, 3.0, -15.173], [-1.409, 1.951, -15.621], [-7.676, 1.525, -14.993], [-11.43, 1.663, -14.759], [-4.338, 1.87, -15.278], [-3.71, 4.45, -14.847], [-12.275, 4.254, -14.612], [-14.875, 5.65, -14.008], [-9.42, 4.26, -13.599], [-5.862, 4.233, -13.466], [-9.436, 1.518, -13.155], [-5.91, 1.542, -13.206], [-2.253, 0.825, -13.666], [-12.75, 0.72, -12.783], [-1.872, 3.471, -13.177], [-13.144, 3.065, -12.082], [-15.279, 4.249, -11.596], [-3.932, 1.599, -11.671], [-7.612, 4.186, -11.56], [-10.989, 4.004, -11.264], [-3.904, 4.202, -11.509], [-9.168, 2.549, -11.072], [-13.32, 1.511, -9.683], [-15.264, 5.558, -9.633], [-2.03, 1.376, -9.649], [-5.627, 1.341, -9.552], [-11.44, 5.485, -9.506], [-7.486, 5.342, -9.555], [-9.416, 1.251, -9.288], [-3.806, 5.287, -9.269], [-13.349, 2.73, -7.693], [-1.864, 2.66, -7.703], [-15.252, 4.104, -7.736], [-5.716, 2.618, -7.622], [-9.52, 2.76, -7.53], [-11.443, 4.08, -7.61], [-7.567, 4.02, -7.617], [-3.797, 3.938, -7.496], [-13.353, 1.38, -5.755], [-9.523, 1.341, -5.68], [-5.707, 1.321, -5.692], [-1.875, 1.356, -5.74], [-11.455, 0.025, -5.707], [-7.613, -0.01, -5.721], [-3.779, 0.022, -5.684], [0.01, -0.024, -5.754], [-11.43, 4.041, -3.81], [-7.62, 4.041, -3.81], [-3.81, 4.041, -3.81], [0.0, 4.041, -3.81], [-9.525, 2.694, -3.81], [-5.715, 2.694, -3.81], [-1.905, 2.694, -3.81], [-13.335, 2.694, -3.81], [-9.525, 1.347, -1.905], [-5.715, 1.347, -1.905], [-1.905, 1.347, -1.905], [-13.335, 1.347, -1.905], [-7.62, 0.0, -1.905], [-3.81, 0.0, -1.905], [0.0, 0.0, -1.905], [-11.43, 0.0, -1.905], [-7.62, 4.041, 0.0], [-3.81, 4.041, 0.0], [0.0, 4.041, 0.0], [-11.43, 4.041, 0.0], [-5.715, 2.694, 0.0], [-1.905, 2.694, 0.0], [-13.335, 2.694, 0.0], [-9.525, 2.694, 0.0], [-5.715, 1.347, 1.905], [-1.905, 1.347, 1.905], [-13.335, 1.347, 1.905], [-9.525, 1.347, 1.905], [-3.81, 0.0, 1.905], [0.0, 0.0, 1.905], [-11.43, 0.0, 1.905], [-7.62, 0.0, 1.905], [-3.81, 4.041, 3.81], [0.0, 4.041, 3.81], [-11.43, 4.041, 3.81], [-7.62, 4.041, 3.81], [-1.905, 2.694, 3.81], [-13.335, 2.694, 3.81], [-9.525, 2.694, 3.81], [-5.715, 2.694, 3.81], [-1.887, 1.33, 5.684], [-13.325, 1.368, 5.78], [-9.544, 1.361, 5.75], [-5.756, 1.345, 5.696], [0.025, 0.001, 5.7], [-11.433, -0.017, 5.751], [-7.645, -0.014, 5.736], [-3.835, 0.057, 5.635], [-3.862, 3.945, 7.395], [0.001, 4.056, 7.617], [-11.444, 4.051, 7.731], [-7.619, 4.08, 7.68], [-1.914, 2.716, 7.554], [-9.485, 2.726, 7.662], [-13.351, 2.678, 7.728], [-5.796, 2.644, 7.637], [-3.831, 5.367, 9.097], [-0.229, 5.485, 9.434], [-11.319, 5.512, 9.569], [-2.064, 1.454, 9.458], [-9.422, 1.422, 9.585], [-13.382, 1.365, 9.797], [-5.698, 1.313, 9.528], [-7.568, 5.265, 9.761], [-0.225, 4.278, 11.398], [-10.6, 4.526, 11.681], [-13.016, 3.499, 11.407], [-3.793, 4.256, 11.198], [-7.458, 3.682, 11.6], [-3.902, 1.618, 11.53], [-9.551, 2.097, 12.163], [-14.434, 0.951, 12.716], [-1.878, 1.702, 13.026], [-6.568, 1.573, 12.686], [-11.998, 1.983, 13.248], [-2.204, 4.465, 13.28], [-5.39, 4.377, 13.173], [-11.807, 4.73, 13.947], [-8.575, 4.755, 13.768], [-14.555, 3.771, 13.812], [-4.261, 1.749, 14.642], [-13.272, 1.889, 15.557], [-10.269, 2.131, 15.343], [-1.097, 2.05, 15.376], [-7.452, 1.886, 15.314], [-8.804, 4.888, 16.827], [-11.847, 4.588, 16.816], [0.276, 4.789, 16.279], [-2.926, 4.338, 16.288], [-5.976, 4.479, 16.068], [-8.772, 2.15, 18.407], [-11.839, 1.978, 18.421], [0.281, 2.057, 18.127], [-2.859, 1.768, 18.033], [-5.787, 1.747, 17.721], [-10.232, 4.88, 19.467], [-13.532, 4.757, 19.296], [-1.279, 4.537, 19.087], [-4.323, 4.484, 18.875], [-7.072, 4.742, 19.609], [-10.658, 2.395, 21.198], [-13.707, 2.101, 20.894], [-1.52, 1.803, 20.748], [-4.795, 1.784, 20.738], [-7.768, 2.15, 21.407]]}}, {"contact_face": "(0001)", "contact_strains_percent": [-4.1, -6.0], "area_angstrom2": 82.1, "formula": "S53Zn45Zr57", "electron_barrier_eV": 0.86, "hole_barrier_eV": 2.5, "interface_energy_J_per_m2": -1.67, "rough_electron_barriers_at_the_semiconductors_upper_and_lower_faces_from_the_field_in_its_middle_eV": [1.54, 0.19], "depth_of_the_deepest_atom_whose_bonding_differs_from_the_bulks_angstrom": 3.8, "k_mesh": [6, 2, 1], "largest_force_eV_per_angstrom": 0.116, "relaxation_settled": true, "thickest_mixed_layer_angstrom": 2.6, "contact_atoms": 57, "contact_atoms_over_3.6_angstrom_from_the_semiconductors": 29, "structure_from_the_learned_potential": {"lattice_angstrom": [[0.0, 5.388, 0.0], [-15.24, 0.0, 0.0], [-4.418, 2.478, 39.487]], "species": ["Zr", "Zr", "Zr", "Zr", "Zr", "Zr", "Zr", "Zr", "Zr", "Zr", "Zr", "Zr", "Zr", "Zr", "S", "Zr", "Zr", "Zr", "Zr", "S", "S", "S", "S", "S", "S", "S", "S", "Zn", "Zn", "Zn", "Zn", "Zn", "Zn", "Zn", "Zn", "S", "S", "S", "S", "S", "S", "S", "S", "Zn", "Zn", "Zn", "Zn", "S", "S", "S", "S", "Zn", "Zn", "Zn", "Zn", "S", "S", "S", "S", "Zn", "Zn", "Zn", "Zn", "S", "S", "S", "S", "Zn", "Zn", "Zn", "Zn", "S", "S", "S", "S", "Zn", "Zn", "Zn", "Zn", "S", "S", "S", "S", "Zn", "Zn", "Zn", "Zn", "S", "S", "S", "S", "Zn", "Zn", "Zn", "Zn", "S", "S", "Zn", "S", "Zn", "Zn", "S", "Zn", "Zn", "S", "S", "S", "S", "Zn", "Zn", "Zr", "S", "S", "Zr", "Zr", "Zr", "Zr", "S", "Zr", "Zr", "S", "Zr", "Zr", "Zn", "Zn", "Zr", "Zr", "Zr", "Zr", "Zr", "Zr", "Zr", "Zr", "Zr", "Zr", "Zr", "Zr", "Zr", "Zr", "Zr", "Zr", "Zr", "Zr", "Zr", "Zr", "Zr", "Zr", "Zr", "Zr", "Zr", "Zr", "Zr", "Zr", "Zr", "Zr"], "cartesian_positions_angstrom": [[-5.615, 4.26, -16.32], [-2.56, 4.265, -16.243], [-8.691, 4.618, -16.094], [-14.779, 4.432, -15.92], [-11.647, 4.005, -15.863], [-7.232, 1.82, -15.107], [-4.164, 1.595, -15.147], [-13.347, 1.66, -14.566], [-10.19, 1.489, -14.564], [-1.232, 1.589, -14.578], [-5.712, 4.306, -13.327], [-1.674, 4.29, -13.267], [-9.693, 4.213, -13.185], [-13.298, 4.337, -13.144], [-5.68, 1.603, -13.014], [-8.071, 1.594, -11.986], [-3.273, 1.629, -12.024], [-11.584, 1.567, -11.788], [-15.054, 1.591, -11.798], [-7.672, 4.27, -11.545], [-3.691, 4.292, -11.598], [0.07, 4.236, -11.378], [-11.473, 4.209, -11.34], [-9.562, 1.422, -9.704], [-1.846, 1.436, -9.721], [-13.322, 1.441, -9.63], [-5.725, 1.43, -9.64], [-7.559, 5.386, -9.434], [-3.867, 5.396, -9.478], [0.017, 5.384, -9.33], [-11.425, 5.378, -9.308], [-9.502, 2.689, -7.689], [-1.924, 2.697, -7.696], [-5.712, 2.662, -7.679], [-13.33, 2.709, -7.634], [-7.615, 4.036, -7.616], [-3.812, 4.046, -7.644], [-11.415, 4.021, -7.535], [-0.005, 4.025, -7.55], [-13.334, 1.353, -5.744], [-9.513, 1.363, -5.768], [-5.71, 1.358, -5.746], [-1.915, 1.364, -5.772], [-11.414, 0.031, -5.653], [-7.61, 0.005, -5.693], [-3.814, -0.001, -5.704], [-0.012, 0.028, -5.659], [-11.43, 4.041, -3.81], [-7.62, 4.041, -3.81], [-3.81, 4.041, -3.81], [0.0, 4.041, -3.81], [-9.525, 2.694, -3.81], [-5.715, 2.694, -3.81], [-1.905, 2.694, -3.81], [-13.335, 2.694, -3.81], [-9.525, 1.347, -1.905], [-5.715, 1.347, -1.905], [-1.905, 1.347, -1.905], [-13.335, 1.347, -1.905], [-7.62, 0.0, -1.905], [-3.81, 0.0, -1.905], [0.0, 0.0, -1.905], [-11.43, 0.0, -1.905], [-7.62, 4.041, 0.0], [-3.81, 4.041, 0.0], [0.0, 4.041, 0.0], [-11.43, 4.041, 0.0], [-5.715, 2.694, 0.0], [-1.905, 2.694, 0.0], [-13.335, 2.694, 0.0], [-9.525, 2.694, 0.0], [-5.715, 1.347, 1.905], [-1.905, 1.347, 1.905], [-13.335, 1.347, 1.905], [-9.525, 1.347, 1.905], [-3.81, 0.0, 1.905], [0.0, 0.0, 1.905], [-11.43, 0.0, 1.905], [-7.62, 0.0, 1.905], [-3.81, 4.041, 3.81], [0.0, 4.041, 3.81], [-11.43, 4.041, 3.81], [-7.62, 4.041, 3.81], [-1.905, 2.694, 3.81], [-13.335, 2.694, 3.81], [-9.525, 2.694, 3.81], [-5.715, 2.694, 3.81], [-1.906, 1.311, 5.761], [-13.341, 1.333, 5.672], [-9.543, 1.368, 5.703], [-5.683, 1.354, 5.75], [0.017, -0.012, 5.726], [-11.424, -0.03, 5.737], [-7.631, 0.068, 5.644], [-3.81, -0.042, 5.789], [-7.661, 4.01, 7.456], [-11.453, 4.194, 7.68], [-13.186, 2.787, 7.457], [0.004, 3.989, 7.664], [-9.693, 2.796, 7.539], [-1.917, 2.692, 7.596], [-3.785, 4.024, 7.809], [-5.718, 2.737, 7.638], [-7.898, 5.456, 9.123], [-13.306, 1.367, 9.321], [-9.621, 1.557, 9.552], [-1.959, 1.662, 10.006], [-6.04, 1.489, 9.608], [-15.044, 5.218, 9.681], [-3.344, 4.01, 10.231], [-14.908, 2.675, 10.786], [-12.012, 4.006, 11.266], [-8.1, 4.382, 11.221], [-11.556, 1.403, 11.291], [-4.221, 1.162, 11.347], [-7.867, 1.808, 11.553], [-1.111, 5.643, 12.13], [-13.766, 1.169, 12.692], [-3.516, 3.902, 13.011], [-10.049, 4.298, 12.905], [-1.04, 3.001, 13.135], [-13.611, 3.883, 13.375], [-6.537, 4.749, 13.147], [-5.646, 2.064, 13.512], [-9.814, 1.687, 13.418], [-3.014, 1.125, 14.516], [-12.017, 1.025, 14.821], [-7.775, 2.915, 15.166], [-15.019, 1.295, 14.95], [-1.422, 4.148, 15.507], [-10.818, 3.668, 15.923], [-8.794, 0.255, 15.553], [-4.391, 3.257, 16.022], [-5.882, 0.273, 15.801], [-13.788, 3.842, 16.372], [-7.088, 7.1, 17.927], [-5.85, 4.326, 18.742], [-10.454, 6.736, 17.81], [-8.904, 4.159, 18.501], [-13.402, 6.583, 17.823], [-12.095, 3.961, 18.944], [-1.161, 7.067, 17.487], [-15.342, 4.408, 18.939], [-3.884, 6.21, 17.771], [-2.962, 3.515, 19.142], [-7.196, 4.006, 21.45], [-5.357, 1.541, 20.584], [-10.24, 4.011, 21.514], [-8.601, 1.331, 20.443], [-13.494, 4.377, 21.76], [-11.738, 1.3, 20.646], [-1.236, 3.713, 21.975], [-14.753, 1.725, 20.567], [-4.256, 4.251, 21.957], [-2.369, 0.91, 20.673]]}, "structure_relaxed_in_r2scan": {"lattice_angstrom": [[0.0, 5.388, 0.0], [-15.24, 0.0, 0.0], [-4.517, 2.452, 39.46]], "species": ["Zr", "Zr", "Zr", "Zr", "Zr", "Zr", "Zr", "Zr", "Zr", "Zr", "Zr", "Zr", "Zr", "Zr", "S", "Zr", "Zr", "Zr", "Zr", "S", "S", "S", "S", "S", "S", "S", "S", "Zn", "Zn", "Zn", "Zn", "Zn", "Zn", "Zn", "Zn", "S", "S", "S", "S", "S", "S", "S", "S", "Zn", "Zn", "Zn", "Zn", "S", "S", "S", "S", "Zn", "Zn", "Zn", "Zn", "S", "S", "S", "S", "Zn", "Zn", "Zn", "Zn", "S", "S", "S", "S", "Zn", "Zn", "Zn", "Zn", "S", "S", "S", "S", "Zn", "Zn", "Zn", "Zn", "S", "S", "S", "S", "Zn", "Zn", "Zn", "Zn", "S", "S", "S", "S", "Zn", "Zn", "Zn", "Zn", "S", "S", "Zn", "S", "Zn", "Zn", "S", "Zn", "Zn", "S", "S", "S", "S", "Zn", "Zn", "Zr", "S", "S", "Zr", "Zr", "Zr", "Zr", "S", "Zr", "Zr", "S", "Zr", "Zr", "Zn", "Zn", "Zr", "Zr", "Zr", "Zr", "Zr", "Zr", "Zr", "Zr", "Zr", "Zr", "Zr", "Zr", "Zr", "Zr", "Zr", "Zr", "Zr", "Zr", "Zr", "Zr", "Zr", "Zr", "Zr", "Zr", "Zr", "Zr", "Zr", "Zr", "Zr", "Zr"], "cartesian_positions_angstrom": [[-5.625, 4.37, -16.33], [-2.595, 4.363, -16.242], [-8.713, 4.422, -16.122], [-14.825, 4.524, -15.887], [-11.737, 4.2, -15.831], [-7.22, 1.705, -15.113], [-4.156, 1.711, -15.112], [-13.338, 1.653, -14.484], [-10.141, 1.681, -14.538], [-1.275, 1.7, -14.535], [-5.75, 4.378, -13.364], [-1.703, 4.381, -13.264], [-9.73, 4.359, -13.216], [-13.34, 4.335, -13.098], [-5.7, 1.677, -13.015], [-8.083, 1.674, -11.999], [-3.323, 1.691, -12.004], [-11.571, 1.625, -11.777], [-15.088, 1.635, -11.776], [-7.687, 4.337, -11.549], [-3.742, 4.351, -11.588], [0.009, 4.26, -11.354], [-11.467, 4.258, -11.338], [-9.56, 1.427, -9.686], [-1.873, 1.433, -9.687], [-13.338, 1.426, -9.606], [-5.722, 1.43, -9.641], [-7.564, 5.383, -9.443], [-3.876, 5.382, -9.469], [-0.004, 5.377, -9.316], [-11.434, 5.379, -9.306], [-9.505, 2.686, -7.701], [-1.931, 2.689, -7.702], [-5.718, 2.651, -7.688], [-13.337, 2.695, -7.643], [-7.617, 4.035, -7.608], [-3.821, 4.039, -7.624], [-11.424, 4.017, -7.524], [-0.01, 4.018, -7.532], [-13.337, 1.352, -5.731], [-9.514, 1.366, -5.756], [-5.715, 1.356, -5.734], [-1.919, 1.367, -5.758], [-11.417, 0.034, -5.656], [-7.616, 0.006, -5.695], [-3.817, 0.002, -5.701], [-0.016, 0.033, -5.659], [-11.43, 4.041, -3.81], [-7.62, 4.041, -3.81], [-3.81, 4.041, -3.81], [0.0, 4.041, -3.81], [-9.525, 2.694, -3.81], [-5.715, 2.694, -3.81], [-1.905, 2.694, -3.81], [-13.335, 2.694, -3.81], [-9.525, 1.347, -1.905], [-5.715, 1.347, -1.905], [-1.905, 1.347, -1.905], [-13.335, 1.347, -1.905], [-7.62, 0.0, -1.905], [-3.81, 0.0, -1.905], [0.0, 0.0, -1.905], [-11.43, 0.0, -1.905], [-7.62, 4.041, 0.0], [-3.81, 4.041, 0.0], [0.0, 4.041, 0.0], [-11.43, 4.041, 0.0], [-5.715, 2.694, 0.0], [-1.905, 2.694, 0.0], [-13.335, 2.694, 0.0], [-9.525, 2.694, 0.0], [-5.715, 1.347, 1.905], [-1.905, 1.347, 1.905], [-13.335, 1.347, 1.905], [-9.525, 1.347, 1.905], [-3.81, 0.0, 1.905], [0.0, 0.0, 1.905], [-11.43, 0.0, 1.905], [-7.62, 0.0, 1.905], [-3.81, 4.041, 3.81], [0.0, 4.041, 3.81], [-11.43, 4.041, 3.81], [-7.62, 4.041, 3.81], [-1.905, 2.694, 3.81], [-13.335, 2.694, 3.81], [-9.525, 2.694, 3.81], [-5.715, 2.694, 3.81], [-1.92, 1.312, 5.74], [-13.339, 1.341, 5.663], [-9.543, 1.357, 5.686], [-5.682, 1.364, 5.746], [0.019, 0.01, 5.726], [-11.43, -0.029, 5.746], [-7.62, 0.075, 5.656], [-3.821, -0.061, 5.823], [-7.669, 4.002, 7.449], [-11.457, 4.178, 7.668], [-13.211, 2.782, 7.491], [-0.013, 4.01, 7.623], [-9.696, 2.779, 7.542], [-1.936, 2.721, 7.565], [-3.785, 4.058, 7.838], [-5.699, 2.751, 7.669], [-7.936, 5.441, 9.126], [-13.361, 1.324, 9.307], [-9.683, 1.544, 9.531], [-1.894, 1.772, 9.993], [-6.07, 1.45, 9.574], [-15.196, 5.262, 9.632], [-3.034, 3.981, 10.349], [-14.827, 2.745, 10.82], [-12.202, 3.969, 11.29], [-8.156, 4.379, 11.208], [-11.584, 1.439, 11.273], [-4.204, 1.182, 11.266], [-7.906, 1.832, 11.526], [-1.106, 5.653, 12.151], [-13.782, 1.216, 12.757], [-3.635, 4.019, 13.085], [-10.139, 4.299, 12.887], [-1.158, 2.987, 13.142], [-13.739, 3.944, 13.478], [-6.64, 4.789, 13.186], [-5.637, 2.06, 13.446], [-9.856, 1.663, 13.401], [-3.016, 1.225, 14.487], [-12.035, 1.064, 14.856], [-7.837, 2.78, 15.056], [-15.04, 1.355, 15.001], [-1.509, 4.153, 15.543], [-10.787, 3.682, 15.962], [-8.795, 0.145, 15.509], [-4.588, 3.278, 16.006], [-5.833, 0.369, 15.838], [-13.833, 3.981, 16.392], [-7.062, 7.175, 17.895], [-5.776, 4.391, 18.888], [-10.425, 6.735, 17.815], [-8.831, 4.202, 18.563], [-13.434, 6.683, 17.911], [-12.05, 3.981, 18.922], [-1.144, 7.051, 17.524], [-15.279, 4.347, 19.068], [-3.879, 6.361, 17.84], [-2.934, 3.635, 19.193], [-7.226, 4.104, 21.544], [-5.406, 1.572, 20.691], [-10.264, 4.103, 21.459], [-8.627, 1.439, 20.414], [-13.386, 4.17, 21.748], [-11.785, 1.329, 20.591], [-1.202, 3.912, 22.036], [-14.847, 1.583, 20.716], [-4.243, 4.3, 22.087], [-2.455, 0.998, 20.673]]}}, {"contact_face": "(10-10)", "contact_strains_percent": [4.8, -2.4], "area_angstrom2": 102.6, "formula": "S67Zn57Zr54", "electron_barrier_eV": 0.9, "hole_barrier_eV": 2.46, "interface_energy_J_per_m2": -1.14, "rough_electron_barriers_at_the_semiconductors_upper_and_lower_faces_from_the_field_in_its_middle_eV": [0.81, 0.99], "depth_of_the_deepest_atom_whose_bonding_differs_from_the_bulks_angstrom": 3.7, "k_mesh": [4, 2, 1], "largest_force_eV_per_angstrom": 0.085, "relaxation_settled": true, "thickest_mixed_layer_angstrom": 3.6, "contact_atoms": 54, "contact_atoms_over_3.6_angstrom_from_the_semiconductors": 18, "structure_from_the_learned_potential": {"lattice_angstrom": [[3.81, 5.388, 0.0], [-11.43, 10.776, 0.0], [3.142, -2.274, 35.78]], "species": ["Zr", "Zr", "Zr", "Zr", "Zr", "Zr", "Zr", "Zr", "Zr", "Zr", "Zr", "Zr", "S", "S", "S", "S", "Zr", "Zr", "Zr", "S", "Zr", "Zr", "Zn", "Zr", "S", "S", "S", "Zn", "Zn", "Zn", "S", "S", "S", "Zn", "Zn", "Zn", "Zn", "Zn", "S", "Zn", "Zn", "S", "S", "S", "S", "S", "S", "S", "S", "S", "Zn", "Zn", "Zn", "Zn", "Zn", "S", "S", "S", "S", "S", "Zn", "Zn", "Zn", "Zn", "Zn", "S", "S", "S", "S", "S", "Zn", "Zn", "Zn", "Zn", "Zn", "S", "S", "S", "S", "S", "Zn", "Zn", "Zn", "Zn", "Zn", "S", "S", "S", "S", "S", "Zn", "Zn", "Zn", "Zn", "Zn", "S", "S", "S", "S", "S", "Zn", "Zn", "Zn", "Zn", "Zn", "S", "S", "S", "S", "S", "Zn", "Zn", "Zn", "Zn", "Zn", "S", "S", "Zn", "Zn", "S", "Zn", "Zn", "S", "Zn", "S", "Zn", "Zn", "Zn", "S", "S", "S", "S", "S", "Zr", "Zr", "Zn", "Zn", "S", "Zn", "S", "S", "Zr", "Zr", "Zr", "S", "Zr", "Zr", "Zr", "Zr", "Zr", "Zr", "Zr", "S", "S", "Zr", "Zr", "Zr", "Zr", "Zr", "Zr", "Zr", "Zr", "Zr", "Zr", "Zr", "Zr", "Zr", "Zr", "Zr", "Zr", "Zr", "Zr", "Zr", "Zr", "Zr", "Zr", "Zr", "Zr"], "cartesian_positions_angstrom": [[-4.128, 5.783, -15.315], [-6.233, 11.415, -15.215], [-2.135, 8.658, -15.104], [0.854, 3.554, -14.77], [2.578, 6.349, -14.711], [-8.194, 8.929, -14.635], [-0.604, 6.254, -14.003], [-7.436, 14.103, -13.975], [-3.449, 11.417, -14.161], [-9.202, 11.613, -13.992], [-4.995, 8.643, -13.866], [-2.916, 3.506, -13.568], [-3.114, 6.83, -13.296], [-0.591, 4.168, -12.645], [-11.212, 10.926, -12.695], [-7.052, 8.266, -12.352], [-6.537, 10.977, -12.299], [-5.242, 6.041, -11.985], [1.687, 5.136, -11.827], [-3.859, 10.155, -11.837], [-1.986, 8.368, -11.739], [-9.435, 9.32, -11.548], [-8.416, 13.309, -11.46], [0.16, 2.237, -11.297], [-3.666, 4.11, -11.184], [-5.691, 12.47, -9.882], [2.066, 6.747, -9.751], [-7.639, 10.651, -9.74], [-7.792, 15.539, -9.634], [-0.006, 4.92, -9.64], [-1.719, 6.78, -9.615], [-9.645, 12.066, -9.49], [-5.571, 6.809, -9.525], [-3.832, 11.096, -9.498], [-3.62, 5.515, -9.293], [-1.908, 2.606, -7.658], [-5.707, 13.498, -7.675], [-1.871, 8.135, -7.702], [-3.785, 9.538, -7.756], [-9.592, 13.39, -7.541], [-5.682, 8.188, -7.619], [-7.607, 9.491, -7.674], [-3.746, 4.027, -7.568], [-0.038, 3.987, -7.514], [-7.676, 14.714, -7.496], [-5.686, 12.131, -5.773], [-1.919, 6.796, -5.766], [-5.696, 6.773, -5.753], [-9.533, 12.065, -5.668], [1.881, 6.713, -5.73], [-7.594, 10.775, -5.715], [-3.793, 5.412, -5.686], [-3.78, 10.783, -5.735], [-0.026, -0.001, -5.682], [-0.047, 5.412, -5.68], [-7.62, 9.429, -3.81], [-3.81, 4.041, -3.81], [-3.81, 9.429, -3.81], [-7.62, 14.817, -3.81], [0.0, 4.041, -3.81], [-5.715, 13.47, -3.81], [-1.905, 8.082, -3.81], [-5.715, 8.082, -3.81], [1.905, 2.694, -3.81], [-1.905, 2.694, -3.81], [-5.715, 12.123, -1.905], [-1.905, 6.735, -1.905], [-5.715, 6.735, -1.905], [-9.525, 12.123, -1.905], [1.905, 6.735, -1.905], [-7.62, 10.776, -1.905], [-3.81, 5.388, -1.905], [-3.81, 10.776, -1.905], [0.0, 0.0, -1.905], [0.0, 5.388, -1.905], [-7.62, 9.429, 0.0], [-3.81, 4.041, 0.0], [-3.81, 9.429, 0.0], [-7.62, 14.817, 0.0], [0.0, 4.041, 0.0], [-5.715, 13.47, 0.0], [-1.905, 8.082, 0.0], [-5.715, 8.082, 0.0], [1.905, 2.694, 0.0], [-1.905, 2.694, 0.0], [-5.715, 12.123, 1.905], [-1.905, 6.735, 1.905], [-5.715, 6.735, 1.905], [-9.525, 12.123, 1.905], [1.905, 6.735, 1.905], [-7.62, 10.776, 1.905], [-3.81, 5.388, 1.905], [-3.81, 10.776, 1.905], [0.0, 0.0, 1.905], [0.0, 5.388, 1.905], [-7.62, 9.429, 3.81], [-3.81, 4.041, 3.81], [-3.81, 9.429, 3.81], [-7.62, 14.817, 3.81], [0.0, 4.041, 3.81], [-5.715, 13.47, 3.81], [-1.905, 8.082, 3.81], [-5.715, 8.082, 3.81], [1.905, 2.694, 3.81], [-1.905, 2.694, 3.81], [-5.725, 12.094, 5.692], [-1.878, 6.714, 5.67], [-5.676, 6.751, 5.691], [-9.57, 12.138, 5.773], [1.904, 6.721, 5.799], [-7.676, 10.83, 5.619], [-3.774, 5.396, 5.669], [-3.767, 10.798, 5.726], [-0.029, -0.058, 5.829], [0.025, 5.342, 5.742], [-7.657, 9.364, 7.451], [-3.809, 4.011, 7.539], [-5.597, 8.267, 7.41], [-5.842, 13.509, 7.468], [-0.024, 3.956, 7.663], [-1.984, 8.199, 7.418], [-9.5, 13.444, 7.717], [-3.768, 9.634, 7.758], [-1.931, 2.598, 7.794], [-7.645, 14.857, 7.903], [-7.695, 10.921, 9.015], [-3.92, 5.553, 9.172], [-0.195, 5.447, 9.39], [-5.464, 7.228, 9.464], [-2.049, 6.893, 9.334], [-6.062, 12.376, 9.597], [-9.628, 11.948, 9.729], [1.522, 6.871, 9.861], [-10.054, 9.428, 10.566], [-3.469, 8.699, 10.476], [-4.854, 11.074, 11.088], [-9.172, 13.904, 11.086], [-0.899, 9.658, 11.216], [2.975, 5.798, 11.426], [-7.578, 9.124, 11.44], [-1.361, 4.376, 11.14], [-6.154, 6.43, 11.784], [-7.604, 11.756, 11.922], [1.034, 7.97, 12.33], [-4.235, 7.735, 12.697], [0.516, 4.777, 12.63], [-2.876, 5.557, 12.947], [-4.951, 13.186, 13.305], [-7.857, 14.621, 13.261], [-5.655, 9.805, 13.402], [1.055, 1.662, 13.545], [-2.112, 8.939, 13.341], [-0.661, 6.791, 13.938], [-3.484, 11.073, 14.063], [-5.11, 6.724, 14.996], [-7.532, 12.09, 15.15], [-0.696, 3.778, 15.098], [1.742, 6.406, 15.016], [-9.563, 9.527, 15.559], [-3.252, 9.34, 16.054], [-2.084, 6.453, 16.102], [-3.835, 3.709, 15.578], [-4.564, 12.057, 16.279], [2.506, 3.838, 16.249], [-6.516, 9.225, 16.317], [0.701, 1.347, 16.49], [-4.358, 7.814, 18.167], [-2.101, 10.873, 18.151], [-6.69, 13.52, 18.271], [0.248, 5.124, 17.885], [-8.483, 10.822, 18.243], [-1.848, 2.584, 17.701], [-1.037, 7.889, 18.652], [-2.898, 5.27, 18.957], [-7.435, 8.033, 19.14], [3.483, 5.503, 19.14], [-5.357, 10.677, 18.918], [1.667, 2.624, 19.187]]}, "structure_relaxed_in_r2scan": {"lattice_angstrom": [[3.81, 5.388, 0.0], [-11.43, 10.776, 0.0], [3.098, -2.341, 35.749]], "species": ["Zr", "Zr", "Zr", "Zr", "Zr", "Zr", "Zr", "Zr", "Zr", "Zr", "Zr", "Zr", "S", "S", "S", "S", "Zr", "Zr", "Zr", "S", "Zr", "Zr", "Zn", "Zr", "S", "S", "S", "Zn", "Zn", "Zn", "S", "S", "S", "Zn", "Zn", "Zn", "Zn", "Zn", "S", "Zn", "Zn", "S", "S", "S", "S", "S", "S", "S", "S", "S", "Zn", "Zn", "Zn", "Zn", "Zn", "S", "S", "S", "S", "S", "Zn", "Zn", "Zn", "Zn", "Zn", "S", "S", "S", "S", "S", "Zn", "Zn", "Zn", "Zn", "Zn", "S", "S", "S", "S", "S", "Zn", "Zn", "Zn", "Zn", "Zn", "S", "S", "S", "S", "S", "Zn", "Zn", "Zn", "Zn", "Zn", "S", "S", "S", "S", "S", "Zn", "Zn", "Zn", "Zn", "Zn", "S", "S", "S", "S", "S", "Zn", "Zn", "Zn", "Zn", "Zn", "S", "S", "Zn", "Zn", "S", "Zn", "Zn", "S", "Zn", "S", "Zn", "Zn", "Zn", "S", "S", "S", "S", "S", "Zr", "Zr", "Zn", "Zn", "S", "Zn", "S", "S", "Zr", "Zr", "Zr", "S", "Zr", "Zr", "Zr", "Zr", "Zr", "Zr", "Zr", "S", "S", "Zr", "Zr", "Zr", "Zr", "Zr", "Zr", "Zr", "Zr", "Zr", "Zr", "Zr", "Zr", "Zr", "Zr", "Zr", "Zr", "Zr", "Zr", "Zr", "Zr", "Zr", "Zr", "Zr", "Zr"], "cartesian_positions_angstrom": [[-4.157, 5.803, -15.234], [-6.339, 11.447, -15.149], [-2.178, 8.674, -15.156], [0.719, 3.526, -14.743], [2.548, 6.29, -14.681], [-8.209, 8.891, -14.695], [-0.664, 6.255, -14.082], [-7.619, 14.033, -13.965], [-3.452, 11.413, -14.156], [-9.31, 11.516, -14.062], [-4.954, 8.692, -13.805], [-2.825, 3.406, -13.516], [-3.108, 6.86, -13.271], [-0.612, 4.293, -12.594], [-11.218, 10.808, -12.66], [-7.02, 8.2, -12.406], [-6.746, 10.939, -12.264], [-5.278, 6.069, -12.012], [1.597, 5.316, -11.808], [-3.848, 10.145, -11.794], [-2.008, 8.37, -11.697], [-9.462, 9.096, -11.65], [-8.417, 13.492, -11.3], [0.212, 2.273, -11.494], [-3.692, 4.128, -11.2], [-5.707, 12.388, -9.837], [2.181, 6.855, -9.787], [-7.779, 10.566, -9.714], [-7.666, 15.654, -9.659], [0.058, 4.879, -9.603], [-1.752, 6.79, -9.602], [-9.616, 12.133, -9.511], [-5.566, 6.787, -9.498], [-3.83, 11.08, -9.495], [-3.633, 5.496, -9.28], [-1.878, 2.584, -7.685], [-5.746, 13.462, -7.689], [-1.877, 8.13, -7.696], [-3.785, 9.529, -7.725], [-9.58, 13.413, -7.574], [-5.694, 8.187, -7.62], [-7.635, 9.452, -7.639], [-3.739, 4.004, -7.549], [-0.039, 3.996, -7.487], [-7.667, 14.749, -7.522], [-5.702, 12.123, -5.756], [-1.926, 6.792, -5.752], [-5.695, 6.768, -5.744], [-9.532, 12.085, -5.673], [1.89, 6.715, -5.723], [-7.612, 10.774, -5.722], [-3.796, 5.406, -5.69], [-3.788, 10.789, -5.732], [-0.014, -0.004, -5.698], [-0.042, 5.426, -5.676], [-7.62, 9.429, -3.81], [-3.81, 4.041, -3.81], [-3.81, 9.429, -3.81], [-7.62, 14.817, -3.81], [0.0, 4.041, -3.81], [-5.715, 13.47, -3.81], [-1.905, 8.082, -3.81], [-5.715, 8.082, -3.81], [1.905, 2.694, -3.81], [-1.905, 2.694, -3.81], [-5.715, 12.123, -1.905], [-1.905, 6.735, -1.905], [-5.715, 6.735, -1.905], [-9.525, 12.123, -1.905], [1.905, 6.735, -1.905], [-7.62, 10.776, -1.905], [-3.81, 5.388, -1.905], [-3.81, 10.776, -1.905], [0.0, 0.0, -1.905], [0.0, 5.388, -1.905], [-7.62, 9.429, 0.0], [-3.81, 4.041, 0.0], [-3.81, 9.429, 0.0], [-7.62, 14.817, 0.0], [0.0, 4.041, 0.0], [-5.715, 13.47, 0.0], [-1.905, 8.082, 0.0], [-5.715, 8.082, 0.0], [1.905, 2.694, 0.0], [-1.905, 2.694, 0.0], [-5.715, 12.123, 1.905], [-1.905, 6.735, 1.905], [-5.715, 6.735, 1.905], [-9.525, 12.123, 1.905], [1.905, 6.735, 1.905], [-7.62, 10.776, 1.905], [-3.81, 5.388, 1.905], [-3.81, 10.776, 1.905], [0.0, 0.0, 1.905], [0.0, 5.388, 1.905], [-7.62, 9.429, 3.81], [-3.81, 4.041, 3.81], [-3.81, 9.429, 3.81], [-7.62, 14.817, 3.81], [0.0, 4.041, 3.81], [-5.715, 13.47, 3.81], [-1.905, 8.082, 3.81], [-5.715, 8.082, 3.81], [1.905, 2.694, 3.81], [-1.905, 2.694, 3.81], [-5.73, 12.088, 5.671], [-1.87, 6.718, 5.649], [-5.678, 6.738, 5.679], [-9.568, 12.132, 5.769], [1.894, 6.72, 5.798], [-7.678, 10.818, 5.639], [-3.763, 5.401, 5.68], [-3.773, 10.79, 5.735], [-0.037, -0.056, 5.839], [0.021, 5.337, 5.756], [-7.656, 9.352, 7.457], [-3.798, 4.032, 7.543], [-5.598, 8.235, 7.428], [-5.846, 13.491, 7.461], [-0.023, 3.957, 7.673], [-1.981, 8.235, 7.389], [-9.502, 13.439, 7.726], [-3.792, 9.62, 7.728], [-1.941, 2.6, 7.816], [-7.646, 14.849, 7.872], [-7.664, 10.873, 9.074], [-3.867, 5.504, 9.281], [-0.201, 5.432, 9.444], [-5.471, 7.177, 9.471], [-2.018, 6.918, 9.246], [-6.034, 12.396, 9.581], [-9.615, 11.922, 9.742], [1.527, 6.846, 9.873], [-10.091, 9.456, 10.636], [-3.516, 8.57, 10.534], [-4.828, 11.097, 11.033], [-9.2, 13.888, 11.013], [-1.115, 9.64, 11.197], [2.864, 5.699, 11.437], [-7.529, 9.188, 11.411], [-1.628, 4.43, 11.058], [-6.169, 6.451, 11.828], [-7.58, 11.806, 11.905], [1.158, 7.89, 12.418], [-4.222, 7.691, 12.752], [0.334, 4.535, 12.525], [-2.98, 5.455, 13.027], [-4.859, 13.224, 13.304], [-8.062, 14.542, 13.3], [-5.58, 9.812, 13.352], [0.924, 1.474, 13.468], [-2.071, 8.826, 13.442], [-0.732, 6.587, 13.788], [-3.471, 11.047, 14.106], [-5.177, 6.781, 15.017], [-7.687, 11.993, 15.201], [-0.836, 3.578, 14.991], [1.576, 6.274, 15.021], [-9.738, 9.348, 15.558], [-3.325, 9.316, 16.08], [-2.01, 6.547, 16.113], [-3.869, 4.031, 15.874], [-4.758, 11.986, 16.247], [2.268, 3.676, 16.174], [-6.662, 9.2, 16.245], [0.562, 1.1, 16.439], [-4.402, 7.698, 18.131], [-2.171, 10.774, 18.154], [-6.881, 13.363, 18.294], [0.134, 5.004, 17.875], [-8.604, 10.649, 18.29], [-1.873, 2.414, 17.778], [-1.122, 7.856, 18.707], [-2.916, 5.181, 18.886], [-7.532, 7.89, 19.015], [3.361, 5.315, 19.1], [-5.503, 10.584, 18.893], [1.431, 2.439, 19.115]]}}], "notes_on_the_results": {"notes": ["in cells 1, 2 and 3 the two interfaces together are rich in the semiconductor's anions, as the search could choose among a face's endings and add atoms; a real contact with fewer to draw on could have another barrier", "at electron barriers under 0.21 eV the Fermi level is inside r²SCAN's own conduction band, whose electrons may hold the barrier up", "in all of its cells the two crystals have mixed, so the interface isn't abrupt: the barrier there is that of the mixed layer found, and not of the contact's own crystal and face, and the interface energy includes the heat of that reaction, as far as this thin cell and short search let it go", "the search could add or remove atoms at the chemical potentials given, as if from a reservoir, and the interface energy includes what that gained; had the two crystals been their only source, with pure elements left over, the same cells would give −0.73 J/m², or less if those elements reacted in turn", "in cell 2 the thin contact has sheared, changed its structure or lost its order, as most atoms in its middle have left its crystal's sites, and the interface energy includes what that gained", "the calculated gap is 0.2 to 0.4 eV narrower than the measured one"]}, "run_times": ["structure search with the learned potential PET-MAD, 7 runs (155 to 219 atoms): 774 to 1,696 s each on 16 vCPUs (AMD EPYC).", "r²SCAN relaxation in our DFT code, 3 runs (155 to 178 atoms): 755 to 1,293 s each on 16 vCPUs (AMD EPYC, Intel Xeon).", "r²SCAN single point in our DFT code (156 atoms): 830 s on 16 vCPUs (AMD EPYC).", "r²SCAN single point in our DFT code, 2 runs (155 to 178 atoms): 223 to 305 s each on 16 vCPUs (AMD EPYC, Intel Xeon)."]}